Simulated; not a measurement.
{"formula": "Bi2Ge2Se5", "space_group": "P-3m1", "property": "spin–orbit splittings at the band edges", "method": {"name": "r²SCAN with spin–orbit coupling", "program": "dft", "known_error": "In our tests on 11 semiconductors with no atom heavier than tellurium, r²SCAN's split-off energies were typically 5% under the measured ones (in Carrier and Wei, arXiv:cond-mat/0403409), while its gaps are usually too narrow, and its spin splittings have had only one test against measurement (Sakano et al., arXiv:1205.3005)."}, "notes": ["The bands, and so the gap, were made self-consistent with spin–orbit coupling, with no atom moved.", "The crystal has an inversion, which with time reversal keeps every level twofold, so no band's spins are split.", "The remaining notes are on the crystal's structure and ground state.", "The ground state's two gaps alone don't show whether spin–orbit coupling has inverted the bands.", "Without spin–orbit coupling, the gap in r²SCAN+rVV10 of a compound of Pb, Bi or Po can be far wider than the real one, as it is in PbTe and Bi₂Te₃.", "With spin–orbit coupling a gap in r²SCAN+rVV10 is usually too narrow, unless the bands are inverted, so it needn't be nearer the real one than the gap without."], "caution": "Some of these results are doubtful; see the notes after them.", "values": {"r²SCAN_gap_without_the_coupling_eV": 0.62, "r²SCAN_gap_with_the_coupling_eV": 0.25, "valence_top_at": "Γ", "conduction_bottom_at": "Γ", "valence_spin_splitting_meV": 0, "valence_spin_splitting_coefficient_α_eV_Å": 0, "conduction_spin_splitting_meV": 0, "conduction_spin_splitting_coefficient_α_eV_Å": 0}, "structure": {"cell": {"a": 4.06, "c": 16.318}, "sites": [["Bi", "2c", 0, 0, 0.3151], ["Ge", "2d", "1/3", "2/3", 0.0974], ["Se", "1a", 0, 0, 0], ["Se", "2d", "1/3", "2/3", 0.4128], ["Se", "2d", "1/3", "2/3", 0.8072]], "relaxed_in": "r²SCAN+rVV10", "starting_structure": "a calculated one, made by putting other elements into a structure from the Materials Project or the Crystallography Open Database and relaxing it with the learned potential PET-OMat"}, "ground_state": {"method": "r²SCAN+rVV10", "program": "dft", "energy_above_hull_meV_per_atom": 41, "magnetic_order": "none"}, "notes_on_the_results": {"notes": ["In so narrow a gap the coupling may have inverted the bands, which this calculation doesn't check.", "Without the coupling, neither edge is a threefold level that lies clear of the other bands, so no split-off energy is given."]}, "run_times": {"this_property": ["r²SCAN single point, 2 runs (9 atoms): 6 s (72 k-points) and 11 s (225 k-points) on 4 vCPUs (AMD EPYC).", "r²SCAN single point with band energies (9 atoms, 144 k-points, bands at 95 k-points): 9 s on 16 vCPUs (AMD EPYC).", "r²SCAN single point with band energies, 2 runs (9 atoms, 144 k-points): 15 s (bands at 15 k-points) and 16 s (bands at 20 k-points) on 4 vCPUs (AMD EPYC).", "r²SCAN+SOC single point with band energies (9 atoms, 98 k-points, with a search for the band edges over many further k-points): 1.7 min on 16 vCPUs (AMD EPYC).", "Together these used 33 vCPU-minutes."]}}